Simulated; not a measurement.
{"title": "The residual resistivity of amorphous Ti48Al12C40", "composition, at.%": {"Ti": 47.9, "Al": 12.1, "C": 40.0}, "series": ["The residual resistivity of amorphous Ti–Al–C with Ti:Al about 4:1", "The residual resistivity of amorphous Ti–Al–C with about 40 at.% C"], "method": "The Kubo–Greenwood formula, summed by our own script on the levels and velocities of plane-wave PAW DFT in VASP 6.6.1, in r²SCAN, PBEsol and LDA, all on structures that PBEsol relaxed at 520 eV on 2×2×2 k-points. Each method has one self-consistent run on each cell, on 8 other inequivalent k-points, at 400 eV, with a Gaussian smearing of 0.1 eV and the PBE PAW datasets C, Al and Ti_pv. The runs have no spin, and no moments were tried. A periodic cell conducts perfectly by itself, so each one's conductivity, as a mean over directions, was summed with an added scattering rate η of 0.1 to 0.5 eV (a Lorentzian's half width), and fitted to 1/(ρ + aη) + cη. The result is the cells' mean ρ, and the extrapolation is our own. The atoms are at rest, so it leaves out phonons, as well as grain boundaries, surfaces, spin–orbit coupling and localisation beyond the cell.", "structures found by": "Three glasses of 140 atoms in a cube were quenched on the learned potential PET-MAD-XS, which has no spin, with every mass set to 40 u. Each random packing was held at 4200 K for 4 ps, cooled to 1260 K at a fixed volume, in 20 ps, and then further at zero pressure. The learned potential PET-MAD relaxed its atoms, and PBEsol then relaxed those and its volume. That is a far faster quench than any real one, and a deposited film may be less dense, differently ordered, partly crystalline or of several phases.", "our tests": "We haven't tested the size of the glass's cell, or the speed of its quench.", "lab check": "This method missed its lab check on glasses. r²SCAN (or PBEsol, for one with moments) was off by a factor of 1.5 on average, where our limit for passing is 1.35, against the measured resistivities of 14 amorphous alloys of transition metals with Si, Al or N. It was too low for 12 of them, and sevenfold too low for the richest in Si. It also put two of Ti with Si in the wrong order, among three pairs that differ only in composition. All were of two elements, only one had N, and none had Cu, Ru, Rh, Ir, B, C, O or two transition metals.", "results": {"r²SCAN": {"the residual resistivity, in µΩ·cm": 237, "the same from each cell alone, µΩ·cm": [229, 253, 230], "the same from η of 0.2 to 0.6 eV, µΩ·cm": 237, "states at the Fermi level, per eV and atom": 0.47}, "PBEsol": {"the residual resistivity, in µΩ·cm": 225, "the same from each cell alone, µΩ·cm": [217, 238, 220], "the same from η of 0.2 to 0.6 eV, µΩ·cm": 225, "states at the Fermi level, per eV and atom": 0.52}, "LDA": {"the residual resistivity, in µΩ·cm": 224, "the same from each cell alone, µΩ·cm": [216, 237, 220], "the same from η of 0.2 to 0.6 eV, µΩ·cm": 225, "states at the Fermi level, per eV and atom": 0.53}}, "the methods' range, as % of their mean": 6, "each element's rough share of the states at the Fermi level within the atoms' spheres, in r²SCAN, %": {"Ti": 91, "Al": 2, "C": 7}, "the relaxed cells, in PBEsol": {"density, g/cm³": 4.37, "shortest and typical distance from an atom of the first element to the nearest of the second, Å": {"Al–Al": [2.5, 2.68], "Al–C": [1.92, 2.05], "Al–Ti": [2.47, 2.65], "C–C": [1.39, 2.8], "C–Ti": [1.95, 2.05], "Ti–Ti": [2.49, 2.76]}}, "the first cell": {"vectors, Å": [[11.82, 0.0, 0.0], [0.0, 11.82, 0.0], [0.0, 0.0, 11.82]], "atoms, Å": [["C", 0.71, 11.04, 8.97], ["C", 8.38, 8.92, 8.04], ["C", 3.33, 9.8, 10.55], ["C", 3.07, 10.99, 3.8], ["C", 0.83, 9.07, 3.73], ["C", 8.82, 7.58, 10.96], ["C", 0.36, 9.83, 0.43], ["C", 0.81, 0.57, 2.61], ["C", 6.72, 5.01, 7.16], ["C", 4.2, 7.58, 8.28], ["C", 8.79, 11.4, 1.32], ["C", 10.18, 8.91, 2.12], ["C", 0.81, 3.81, 0.51], ["C", 10.52, 5.19, 9.4], ["C", 2.17, 7.29, 11.01], ["C", 10.22, 11.34, 3.9], ["C", 9.67, 6.31, 7.14], ["C", 11.19, 10.0, 6.32], ["C", 7.43, 7.81, 8.27], ["C", 4.07, 2.05, 2.64], ["C", 7.36, 2.04, 1.89], ["C", 5.43, 1.02, 11.68], ["C", 5.88, 10.2, 9.07], ["C", 5.12, 8.39, 5.49], ["C", 11.57, 2.09, 7.85], ["C", 6.42, 7.82, 5.31], ["C", 2.89, 6.03, 10.98], ["C", 1.14, 0.65, 5.61], ["C", 2.35, 4.15, 8.32], ["C", 6.84, 7.36, 2.26], ["C", 10.57, 7.3, 4.64], ["C", 0.23, 4.52, 6.19], ["C", 10.8, 1.5, 10.91], ["C", 9.35, 3.9, 0.31], ["C", 1.5, 7.13, 6.94], ["C", 1.55, 0.68, 11.57], ["C", 9.14, 7.37, 4.74], ["C", 8.65, 2.82, 7.42], ["C", 2.72, 9.89, 6.65], ["C", 8.33, 8.71, 11.71], ["C", 11.74, 5.47, 10.01], ["C", 4.97, 2.21, 8.05], ["C", 10.35, 2.03, 2.39], ["C", 5.94, 7.1, 10.9], ["C", 9.44, 0.04, 7.63], ["C", 7.99, 1.8, 4.75], ["C", 3.75, 3.34, 11.8], ["C", 6.65, 11.22, 6.44], ["C", 9.25, 4.89, 3.36], ["C", 11.21, 6.49, 1.18], ["C", 6.18, 4.46, 3.98], ["C", 5.52, 10.13, 1.35], ["C", 5.76, 4.31, 9.72], ["C", 6.42, 4.71, 0.78], ["C", 11.21, 8.24, 8.73], ["C", 4.21, 6.34, 7.55], ["Al", 4.3, 1.83, 6.14], ["Al", 7.78, 10.97, 8.46], ["Al", 10.47, 2.91, 6.4], ["Al", 2.77, 8.97, 3.35], ["Al", 7.82, 1.15, 6.65], ["Al", 2.98, 2.14, 8.53], ["Al", 0.87, 5.91, 2.6], ["Al", 5.6, 8.2, 0.79], ["Al", 9.56, 3.05, 4.02], ["Al", 7.94, 8.94, 4.67], ["Al", 3.33, 1.36, 0.56], ["Al", 3.12, 6.09, 3.98], ["Al", 6.67, 11.28, 4.34], ["Al", 8.75, 10.75, 11.21], ["Al", 3.16, 6.79, 1.26], ["Al", 7.17, 1.15, 10.42], ["Al", 7.58, 6.09, 3.92], ["Ti", 10.15, 5.4, 5.31], ["Ti", 4.44, 4.25, 7.99], ["Ti", 2.54, 11.58, 10.08], ["Ti", 7.97, 4.05, 1.94], ["Ti", 9.37, 7.29, 9.02], ["Ti", 9.89, 5.82, 11.41], ["Ti", 0.91, 9.15, 7.57], ["Ti", 1.36, 10.49, 5.09], ["Ti", 2.25, 5.22, 6.45], ["Ti", 6.3, 9.21, 7.16], ["Ti", 9.34, 11.0, 5.72], ["Ti", 11.44, 1.14, 4.07], ["Ti", 0.63, 1.49, 9.62], ["Ti", 2.37, 6.36, 8.87], ["Ti", 4.85, 2.45, 10.27], ["Ti", 5.47, 2.76, 1.12], ["Ti", 9.02, 4.68, 8.15], ["Ti", 4.34, 10.52, 5.48], ["Ti", 5.49, 8.57, 3.42], ["Ti", 11.52, 11.35, 10.99], ["Ti", 0.85, 3.94, 4.32], ["Ti", 6.09, 6.24, 8.81], ["Ti", 3.84, 9.63, 8.52], ["Ti", 5.47, 5.64, 2.39], ["Ti", 7.05, 8.68, 10.07], ["Ti", 4.07, 7.83, 10.46], ["Ti", 7.44, 6.59, 0.39], ["Ti", 4.07, 3.62, 4.13], ["Ti", 3.28, 7.94, 6.33], ["Ti", 7.81, 6.75, 6.53], ["Ti", 0.53, 8.38, 1.85], ["Ti", 4.54, 11.6, 2.57], ["Ti", 10.75, 10.98, 1.88], ["Ti", 10.27, 10.05, 8.67], ["Ti", 6.83, 0.14, 1.2], ["Ti", 5.31, 5.96, 5.67], ["Ti", 0.28, 4.0, 8.4], ["Ti", 11.61, 6.41, 7.79], ["Ti", 5.39, 0.17, 8.07], ["Ti", 6.81, 3.16, 8.32], ["Ti", 9.69, 1.68, 8.84], ["Ti", 7.47, 3.83, 5.62], ["Ti", 3.45, 9.47, 0.76], ["Ti", 8.75, 0.74, 3.11], ["Ti", 0.85, 5.87, 11.74], ["Ti", 4.86, 5.17, 11.33], ["Ti", 2.4, 1.12, 3.89], ["Ti", 0.33, 1.81, 1.0], ["Ti", 2.63, 3.93, 1.65], ["Ti", 9.3, 1.76, 0.57], ["Ti", 2.21, 3.85, 10.57], ["Ti", 10.43, 8.53, 0.1], ["Ti", 1.25, 9.03, 10.44], ["Ti", 6.28, 2.16, 3.61], ["Ti", 7.49, 3.92, 10.95], ["Ti", 8.14, 9.33, 1.81], ["Ti", 5.19, 10.89, 10.96], ["Ti", 2.37, 11.76, 7.28], ["Ti", 0.73, 7.34, 4.93], ["Ti", 1.74, 11.15, 1.43], ["Ti", 10.09, 8.27, 6.52], ["Ti", 1.37, 2.48, 6.43], ["Ti", 11.54, 0.14, 7.16], ["Ti", 10.84, 4.18, 1.82], ["Ti", 11.03, 3.54, 10.9], ["Ti", 9.85, 6.84, 2.66], ["Ti", 10.65, 9.3, 4.05]]}, "notes_on_the_results": {"doubts": ["Up to 14 of a cell's light atoms ended within 1.6 Å of another, and so are bonded to each other."]}, "run_times": ["melting and quenching, on the learned potential PET-MAD-XS, 3 runs (140 atoms): 1,471 to 1,631 s each on 4 vCPUs (AMD EPYC).", "relaxations with the learned potential PET-MAD, and not DFT, 3 runs (140 atoms): 29 to 35 s each on 4 vCPUs (AMD EPYC).", "PBEsol relaxation, in VASP, 9 runs (140 atoms): 525 to 3,211 s each on 32 vCPUs (AMD EPYC, Intel Xeon).", "r²SCAN single point with optical matrix elements, in VASP, 3 runs (140 atoms): 1,263 to 2,938 s each on 32 vCPUs (AMD EPYC).", "PBEsol single point with optical matrix elements, in VASP, 3 runs (140 atoms): 851 to 1,153 s each on 32 vCPUs (AMD EPYC, Intel Xeon).", "LDA single point with optical matrix elements, in VASP, 3 runs (140 atoms): 750 to 1,442 s each on 32 vCPUs (AMD EPYC, Intel Xeon)."]}